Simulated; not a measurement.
{"formula": "Ru2NbIn", "space_group": "P4/mmm", "property": "Bader charges", "method": {"name": "r²SCAN, with Bader's analysis of the density", "program": "our DFT code", "known_error": "In our tests on over 100 crystals, our DFT code's and VASP's mean charges of an element differed by 0.01 e in the median, and by about 0.3 e at most, in perchlorates, where our DFT code's match a calculation with all the electrons."}, "notes": ["A Bader charge is not an oxidation state: in a salt it's usually smaller, and in an alloy it also counts how the atoms share the space.", "Our own script averages the atoms' charges, and gives any maximum of the density on a bond between two like atoms of a non-metal or metalloid to those atoms.", "Electrons between the atoms, as in an electride, count as an atom's unless the density has a maximum there."], "values": {"mean_charges_e": {"Ru": -0.91, "Nb": 1.35, "In": 0.46}, "mean_basin_volumes_Å3": {"Ru": 18.2, "Nb": 12.5, "In": 15.6}}, "structure": {"cell": {"a": 3.192, "c": 6.336}, "sites": [["Ru", "2g", 0, 0, 0.2335], ["Nb", "1c", 0.5, 0.5, 0], ["In", "1d", 0.5, 0.5, 0.5]], "relaxed_in": "r²SCAN", "starting_structure": "a calculated one from the Open Quantum Materials Database"}, "ground_state": {"method": "r²SCAN", "program": "our DFT code", "energy_above_hull_meV_per_atom": 38, "magnetic_order": "none"}, "notes_on_the_results": {"notes": ["The remaining notes are on the crystal's structure and ground state.", "The crystal lies 38 meV per atom above another structure of this formula, one from the Materials Project in space group Fm-3m."]}, "run_times": {"this_property": ["Our DFT code, r²SCAN single point with Bader charges (4 atoms, 3,150 k-points): 17 s on 4 vCPUs (Intel Xeon)."]}}